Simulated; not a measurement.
{"subject": "Diffusion of one Ru adatom on Ir(111) under 3% of biaxial compression", "series": ["Adatoms on Ir(111) under 3% of biaxial compression, in which the adatom changes", "Ru adatoms on Ir(111), under strain, in which the biaxial strain changes"], "substrate": "The cell has Ir₆₄ and one adatom, in 10.52 × 10.52 Å at 60°, and is 22.1 Å high. It was cut from the fcc crystal (a = 3.834 Å in r²SCAN+rVV10), with close-packed rows along x, and its lowest 32 atoms are held. The clean slab was relaxed in each semilocal method, also from one random shake, which found nothing lower by over 0.02 eV. No other reconstruction was tried, whatever the real face does.", "method": {"r²SCAN+rVV10": "Plane-wave PAW in the DFT code, with a cutoff of 570 eV (the middle of a smooth one), 3 × 3 k-points centred on Γ, Gaussian smearing of 0.15 eV extrapolated to zero, and a dipole correction. Spin is collinear, with a free moment. Each site and saddle is converged to 0.03 eV/Å on DFT's own forces, and each saddle's DFT curvature along its path is negative or nearly zero, unless a doubt says otherwise. Forces had an SCF tolerance of 1e-6 eV an atom, which is looser than the default. Each energy had the default, and the program's search for lower electronic states.", "PBEsol": "Converged in the same way at its own lattice constant (-0.1%), with a cutoff of 420 eV. Its points began at r²SCAN+rVV10's, and it had no search of its own for other sites or paths.", "RPBE": "Converged in the same way at its own lattice constant (+1.4%), with a cutoff of 420 eV. Its points began at r²SCAN+rVV10's, and it had no search of its own for other sites or paths.", "search": "The learned potential PET-MAD-S v1.6.0 and then PET-OMat-S v1.0.0, corrected to this case's 13 r²SCAN+rVV10 points, proposed the structures. From 6 unlike places it found 2 sites and traced 1 path between sites, and 4 exchanges with one surface atom, of which DFT followed the lowest if it came within about 0.6 eV of the hops. Every energy here is DFT's, but which sites a saddle joins, and the stability of each point in other directions, rest on that corrected potential. An exchange that DFT didn't follow can still end far below the adatom's lowest site.", "left_out": "The energies have no zero-point or thermal part, and no spin–orbit coupling. The cell is neutral, and the surface has no defects but those named."}, "known_errors": ["No measurement on a strained, capped, alloyed or partly covered metal was compared. Against 87 measured barriers on flat faces, mostly of metals, r²SCAN+rVV10's median error is 26% (0.08 eV), more often too high than too low, which misses our mark of 20%. Between cases that share an adatom or a substrate and differ by over 0.1 eV, it has the right order in 169 of 186 pairs, with a mean error of 47% of the mean difference. The measurements have errors too, and those of different laboratories sometimes differ severalfold. On the 67 that all three have, the median errors are 25% in r²SCAN+rVV10, 26% in PBEsol and 19% in RPBE.", "Against 26 measured adsorption energies of metal atoms, nearly all on metals, r²SCAN+rVV10's median error is 26% (0.53 eV; always guessing the measured median gives 15%), and it binds too strongly in 21. That misses our mark of 10%.", "A harder search from other starts, begun on another potential, was made for 24 random cases of this sort. It changed none of 31 barriers by over 0.03 eV, and 2 more had a value in only one of the searches. Rearranged structures are only met by chance, and it met one over 0.1 eV below the usual search's lowest in 1 of those cases. In one its lowest site was 1.6 eV (20%) higher.", "In 15 random cases on flat metals, two more layers with a finer k-mesh and more vacuum changed barriers by a mean of 0.01 eV (2% of their mean size) and at most 0.03 eV, and adsorption energies by a mean of 0.04 eV (1% or less of their mean size) and at most 0.14 eV. In 1 case the larger cell gave no barrier. In one more the two cells' lowest sites were unlike structures, 2.8 eV apart.", "In 11 random cases on flat metals, a wider cell changed barriers by a mean of 0.01 eV (3% of their mean size) and at most 0.07 eV, and adsorption energies by a mean of 0.04 eV (1% of their mean size) and at most 0.11 eV. In one more the two cells' lowest sites were unlike structures, 1.1 eV apart."], "meanings": "An adsorption energy is from the clean slab and the free atom, and is negative where the atom binds. A barrier for hopping is the highest saddle on the lowest route that was found from the adatom's lowest site to a copy of it, less that site's energy. A structure counts as rearranged, and not as a site, if an atom of the slab has left its place, or if the adatom lies over 2 Å below where it would touch the slab from above (by covalent radii).", "energies_eV": {"barrier for hopping, in the easiest direction": {"r²SCAN+rVV10": 0.174, "PBEsol": 0.212, "RPBE": 0.186}, "adsorption energy": {"r²SCAN+rVV10": -4.71, "PBEsol": -5.35, "RPBE": -4.074}}, "agreement_between_methods": ["The barrier for hopping spans 0.038 eV among these 3 methods, or 20% of their mean size.", "The adsorption energy spans 1.276 eV among these 3 methods, or 27% of their mean size.", "They agree on the sign of each energy that more than one of them gives."], "rates_per_second": {"about": "At 25, 100, 250 and 400 °C, for crossing one copy of that saddle from the site that its barrier counts from, by transition-state theory with no tunnelling or recrossing. Every method takes r²SCAN+rVV10's prefactors, which treat the adatom alone, on a held slab, as a quantum harmonic oscillator. The prefactors haven't been checked against measurements, and an error of 0.1 eV in a barrier changes a rate 49-fold at 25 °C and 5.6-fold at 400 °C.", "hopping, in the easiest direction": {"prefactor": "2.0e12, 2.0e12, 2.0e12, 2.0e12 (from vibrations of 2.6, 2.6 and 6.0 THz at the site, and 3.5 and 6.0 THz across the saddle)", "note": "The barrier is under 3 kT from 400 °C in r²SCAN+rVV10. The motion is then no longer by separate hops, and the rate is only a scale.", "r²SCAN+rVV10": "2.3e9, 8.8e9, 4.2e10, 9.8e10", "PBEsol": "5.2e8, 2.7e9, 1.8e10, 5.1e10", "RPBE": "1.4e9, 6.1e9, 3.2e10, 8.0e10", "fastest_over_slowest": "4.4, 3.3, 2.3, 1.9"}}, "routes_in_r²SCAN+rVV10": {"barrier for hopping, in the easiest direction": "Routes of this height span the whole plane. On the corrected potential one of them has 2 moves, of 1.5 and 1.5 Å, and advances by (-2.6, 0.0) Å."}, "sites_and_saddles_in_r²SCAN+rVV10": {"lowest site": {"place": "an hcp hollow (above an atom of the second layer)", "nearest_neighbours_A": "3 Ir at 2.48", "height_over_the_clean_slab's_outermost_atom_A": 1.99, "most_displaced_atom_of_the_slab": "Ir, by 0.07 Å", "adatom's_Bader_charge_e": 0.37, "adatom's_Hirshfeld_moment_muB": 2.38, "cell's_moment_muB": 2.79, "change_in_the_work_function_eV": -0.91, "atoms_around_the_adatom_A": "Ru 0.00 0.00 0.00; Ir 1.35 0.78 -1.93; Ir -1.35 0.78 -1.93; Ir 0.00 -1.56 -1.93; Ir 0.00 3.05 -1.98; Ir -2.64 -1.53 -1.98; Ir 2.64 -1.53 -1.98"}, "saddle of the hop": {"energy_over_the_lowest_site_eV": 0.174, "place": "a bridge", "nearest_neighbours_A": "2 Ir at 2.42", "height_over_the_clean_slab's_outermost_atom_A": 2.02, "most_displaced_atom_of_the_slab": "Ir, by 0.07 Å", "adatom's_Bader_charge_e": 0.38, "adatom's_Hirshfeld_moment_muB": 2.47, "cell's_moment_muB": 2.7, "change_in_the_work_function_eV": -0.92, "adatom's_rough_share_of_the_motion_along_the_path": 0.97, "atoms_around_the_adatom_A": "Ru 0.00 0.00 0.00; Ir -1.37 0.01 -2.00; Ir 1.37 0.01 -2.00; Ir 0.00 2.27 -1.95; Ir 0.00 -2.27 -1.95; Ir -2.65 2.29 -2.01; Ir 2.65 2.29 -2.01; Ir -2.64 -2.29 -2.02; Ir 2.64 -2.29 -2.02"}, "other site 1": {"energy_over_the_lowest_site_eV": 0.005, "place": "an fcc hollow (above no atom of the second layer)", "nearest_neighbours_A": "3 Ir at 2.49", "height_over_the_clean_slab's_outermost_atom_A": 2.01, "most_displaced_atom_of_the_slab": "Ir, by 0.08 Å", "adatom's_Bader_charge_e": 0.37, "adatom's_Hirshfeld_moment_muB": 2.38, "cell's_moment_muB": 2.71, "change_in_the_work_function_eV": -0.92, "atoms_around_the_adatom_A": "Ru 0.00 0.00 0.00; Ir 0.00 1.55 -1.94; Ir -1.34 -0.78 -1.94; Ir 1.35 -0.78 -1.94; Ir -2.64 1.53 -2.01; Ir 2.64 1.53 -2.01; Ir 0.00 -3.05 -2.01"}}, "clean_surface": {"work_function_eV": {"r²SCAN+rVV10": 5.63, "PBEsol": 5.61, "RPBE": 5.35}, "top_layer's_d_band_centre_from_the_Fermi_level_eV": {"r²SCAN+rVV10": {"Ir": -2.58}}}, "free_atom": {"moment_muB": {"r²SCAN+rVV10": 4.0, "PBEsol": 4.0, "RPBE": 4.0}}, "run_times": ["r²SCAN+rVV10 relaxation of a bulk metal in the DFT code (1 atoms): 12 s on 8 vCPUs (AMD EPYC).", "r²SCAN+rVV10 relaxation of a clean slab (64 atoms): 561 s on 16 vCPUs (AMD EPYC).", "search for sites and paths on the learned potential PET-MAD-S v1.6.0 (65 atoms): 181 s on 8 vCPUs (AMD EPYC).", "r²SCAN+rVV10 single points that steer the search in the DFT code, 2 runs (65 atoms): 253 to 538 s each on 16 vCPUs (AMD EPYC, Intel Xeon).", "search for sites and paths on the learned potential PET-OMat-S v1.0.0, corrected to the DFT points so far, 2 runs (65 atoms): 106 to 125 s each on 8 vCPUs (AMD EPYC, Intel Xeon).", "r²SCAN+rVV10 points that settle a minimum, and its search for lower states, in the DFT code, 2 runs (65 atoms): 864 to 1,000 s each on 16 vCPUs (Intel Xeon).", "r²SCAN+rVV10 points that settle a saddle, and its search for lower states, in the DFT code (65 atoms): 672 s on 16 vCPUs (AMD EPYC).", "r²SCAN+rVV10 single point of a clean slab, with the search for lower states, in the DFT code (64 atoms): 1,066 s on 16 vCPUs (Intel Xeon).", "r²SCAN+rVV10 states of a free atom in the DFT code (1 atoms): 60 s on 8 vCPUs (AMD EPYC).", "r²SCAN+rVV10 single points for the adatom's vibrations in the DFT code, 2 runs (65 atoms): 557 to 560 s each on 16 vCPUs (AMD EPYC).", "PBEsol relaxation of a bulk metal in the DFT code (1 atoms): 8 s on 8 vCPUs (AMD EPYC).", "PBEsol relaxation of a clean slab, 2 runs (64 atoms): 25 to 259 s each on 16 vCPUs (AMD EPYC, Intel Xeon).", "PBEsol single point of a clean slab, with the search for lower states, in the DFT code (64 atoms): 249 s on 16 vCPUs (Intel Xeon).", "PBEsol states of a free atom in the DFT code (1 atoms): 14 s on 8 vCPUs (AMD EPYC).", "PBEsol points that settle a minimum, and its search for lower states, in the DFT code, 2 runs (65 atoms): 359 to 607 s each on 16 vCPUs (AMD EPYC 9755, Intel Xeon).", "PBEsol points that settle a saddle, and its search for lower states, in the DFT code (65 atoms): 631 s on 16 vCPUs (AMD EPYC 9755).", "RPBE relaxation of a bulk metal in the DFT code (1 atoms): 9 s on 8 vCPUs (AMD EPYC).", "RPBE relaxation of a clean slab, 2 runs (64 atoms): 38 to 451 s each on 16 vCPUs (Intel Xeon).", "RPBE single point of a clean slab, with the search for lower states, in the DFT code (64 atoms): 300 s on 16 vCPUs (AMD EPYC).", "RPBE states of a free atom in the DFT code (1 atoms): 16 s on 8 vCPUs (AMD EPYC).", "RPBE points that settle a minimum, and its search for lower states, in the DFT code, 2 runs (65 atoms): 257 to 528 s each on 16 vCPUs (AMD EPYC, Intel Xeon).", "RPBE points that settle a saddle, and its search for lower states, in the DFT code (65 atoms): 386 s on 16 vCPUs (Intel Xeon)."]}